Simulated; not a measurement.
{"conductor": "Re (hcp)", "boundary": "(11-21)[1-100] symmetric tilt boundary", "disorientation_deg": 34, "series": ["The resistance of grain boundaries in Re (hcp): symmetric tilt about [1-100]", "The resistance of grain boundaries in Re (hcp): twins by 180° about the boundary's normal", "The resistance of the (11-21)[1-100] symmetric tilt boundary in hcp conductors"], "method": "Landauer transmission at zero bias between two semi-infinite perfect crystals, from plane-wave PAW DFT in our DFT code, in r²SCAN, PBEsol, LAK (the meta-GGA of Lebeda, Aschebrock and Kümmel) and PBEsol+SOC (with spin–orbit coupling), all on one structure. The junction's potential comes from a slab of 77 atoms, with about 15 Å or more of each crystal, k-points that span 38 Å or more, a Gaussian smearing of 0.1 eV and no search for lower electronic states. Each crystal's potential comes from a bulk run of its own. The plane waves fade out smoothly around 420 eV in r²SCAN, 330 eV in PBEsol, 570 eV in LAK and 330 eV in PBEsol+SOC. The conductance per area, G, is averaged over the electrons' energies at 300 K, with the atoms at rest, and is summed over 1,330 inequivalent k-points in r²SCAN, which the program refined. With G₁ and G₂ the perfect crystals' ballistic conductances, the specific resistance is 1/G − (1/G₁ + 1/G₂)/2, a formula that takes the arriving electrons' directions to be randomised. 1 fΩ m² is 10⁻¹⁵ Ω m². In r²SCAN, PBEsol, LAK and PBEsol+SOC we left out the program's second self-consistent run, at 300 K and on refined k-points.", "structure_found_by": "The clean boundary is flat, ordered and at 0 K. 3,469 trials on interatomic potentials, ranked by the learned potential PET-MAD, proposed its forms. r²SCAN relaxed the best in a periodic bicrystal, whose boundaries are about 13 Å apart, and this is the lowest that ended soundly, or the simplest that ties with it. It was then set between two perfect crystals at r²SCAN's lattice, which were held at the offset of that bicrystal's grains, and r²SCAN relaxed the 20 Å between them again, in a slab with about 7 Å or more of each.", "tests": "On 15 ordered grain boundaries in 11 conductors, 25 Å of each crystal in the slab changed the resistance by at most 0.5%. Relaxing a region about 10 Å thicker around each of those boundaries changed its resistance by at most 2%. As a second code, SIESTA with TBtrans repeated 200 of our smaller ordered boundaries in PBEsol, on the same structures and by the same formula. Of those, 95 had a guest, and 183 were drawn at random. It gave no result on 2 more. Our DFT code's whole resistance differed from SIESTA's by a median 1.3%, and by at most 20%.", "lab_check": "This method missed its lab check. As a share of what measured polycrystals show for each boundary crossed, which is itself uncertain by up to twofold, the median resistance of clean coincidence boundaries was about 90% in Al, 20% in Cu and 20% in Ni. Against less certain measurements it was about 50% in Au and 80% in Mo. Aluminium's coherent twin resisted 9 times as much as in its one measurement, in each of two programs. Earlier studies by this method missed too, as real boundaries in bulk metals resisted more than the calculated ones.", "results": {"r²SCAN": {"specific_resistance_fOhm_m2": 0.955, "conductance_per_fOhm_m2": 0.5486, "perfect_crystal's_ballistic_conductance_per_fOhm_m2": 1.15, "percent_of_channels_reflected": 52.4, "program's_estimate_of_the_k_sum's_error_in_the_conductance_percent": 0.7}, "PBEsol": {"specific_resistance_fOhm_m2": 0.92, "conductance_per_fOhm_m2": 0.5674, "perfect_crystal's_ballistic_conductance_per_fOhm_m2": 1.19, "percent_of_channels_reflected": 52.2, "program's_estimate_of_the_k_sum's_error_in_the_conductance_percent": 0.7}, "LAK": {"specific_resistance_fOhm_m2": 1.05, "conductance_per_fOhm_m2": 0.5034, "perfect_crystal's_ballistic_conductance_per_fOhm_m2": 1.07, "percent_of_channels_reflected": 52.8, "program's_estimate_of_the_k_sum's_error_in_the_conductance_percent": 0.6}, "PBEsol+SOC": {"specific_resistance_fOhm_m2": 1.11, "conductance_per_fOhm_m2": 0.4653, "perfect_crystal's_ballistic_conductance_per_fOhm_m2": 0.962, "percent_of_channels_reflected": 51.6, "program's_estimate_of_the_k_sum's_error_in_the_conductance_percent": 0.7}}, "range_across_methods_as_percent_of_their_mean": 18.8, "resistivity_that_one_such_boundary_across_a_line_every_10_nm_would_add_uOhm_cm": {"r²SCAN": 9.55, "PBEsol": 9.2, "LAK": 10.5, "PBEsol+SOC": 11.1}, "copper_calculated_likewise": {"boundary": "Σ5 (210)[001] symmetric tilt boundary", "specific_resistance_fOhm_m2": {"r²SCAN": 0.142, "PBEsol": 0.14, "LAK": 0.146}, "this_boundary's_over_that": {"r²SCAN": 6.7, "PBEsol": 6.6, "LAK": 7.2}}, "the_boundary": {"about": "In r²SCAN, for the clean boundary in the periodic bicrystal. A bond joins atoms within 3.32 Å. An atom is disturbed if its neighbours lie, as a root mean square, over a tenth of the shortest bond from their places in either grain. So small an energy is sensitive to the k-points. ", "lattice_constants_A": [2.758, 2.758, 4.462], "energy_J_m2": 0.17, "excess_volume_A3_per_A2": 0.01, "repeat's_area_A2": 22.3, "the_boundary's_plane_is": "no mirror or glide plane", "disturbed_atoms_per_nm2": 22.4, "net_bonds_missing_per_nm2": 0.0, "shortest_distances_A": {"bicrystal": {"Re–Re": 2.56}, "bulk": {"Re–Re": 2.74}}}, "its_electrons": {"method": "r²SCAN", "percent_reflected_at_0.15_eV_below_the_Fermi_level_at_it_and_0.15_eV_above": [52, 53, 51], "least_and_most_Bader_charge_e": {"between_the_crystals": {"Re": [-0.04, 0.01]}, "in_the_lower_crystal": {"Re": 0.0}}}, "structure": {"repeat_in_the_plane_A": [[4.7775, 0.0, 0.0], [-2.3887, 4.6702, 0.0]], "lower_crystal": {"fills_the_heights_below_A": 2.971, "vectors_A": [[4.7775, 0.0, 0.0], [-2.3887, 4.6702, 0.0], [-2.3887, 0.4073, 1.3176]], "atoms_A": [["Re", 2.175, 0.0, 6.595], ["Re", 3.767, 2.131, 5.936]]}, "atoms_between_A": [["Re", 3.768, 1.326, 3.301], ["Re", -0.213, 3.858, 3.96], ["Re", 1.379, 1.729, 4.617], ["Re", 2.175, 4.254, 5.279], ["Re", -1.01, 2.141, 5.933], ["Re", 2.173, 0.004, 6.597], ["Re", 1.38, 2.543, 7.26], ["Re", 4.558, 0.402, 7.918], ["Re", -1.007, 2.963, 8.566], ["Re", 2.164, 0.822, 9.237], ["Re", 1.39, 3.382, 9.898], ["Re", -0.21, 1.236, 10.535], ["Re", -1.028, 3.759, 11.175], ["Re", 2.192, 1.653, 11.856], ["Re", 1.297, 4.31, 12.522], ["Re", 0.0, 2.109, 13.189], ["Re", -1.297, 4.31, 13.856], ["Re", 2.585, 1.653, 14.522], ["Re", 1.028, 3.759, 15.204], ["Re", 0.21, 1.236, 15.843], ["Re", -1.39, 3.382, 16.481], ["Re", 2.614, 0.822, 17.141], ["Re", 1.007, 2.963, 17.813], ["Re", 0.219, 0.402, 18.461], ["Re", 3.397, 2.543, 19.119], ["Re", 2.604, 0.004, 19.781], ["Re", 1.01, 2.141, 20.446], ["Re", -2.175, 4.254, 21.099], ["Re", 3.399, 1.729, 21.761], ["Re", 0.213, 3.858, 22.419], ["Re", 1.01, 1.326, 23.078]], "upper_crystal": {"fills_the_heights_above_A": 23.407, "vectors_A": [[-4.7775, 0.0, 0.0], [2.3887, -4.6702, 0.0], [2.3887, -0.4073, 1.3176]], "atoms_A": [["Re", 2.602, 0.0, 19.784], ["Re", 1.01, -2.131, 19.125]]}}, "run_times": ["r²SCAN relaxation between two leads, in our DFT code (53 atoms): 141 s on 32 vCPUs (Intel Xeon).", "r²SCAN transmission in our DFT code (77 atoms): 1,008 s on 32 vCPUs (AMD EPYC).", "PBEsol transmission in our DFT code (77 atoms): 700 s on 32 vCPUs (AMD EPYC).", "LAK transmission in our DFT code (77 atoms): 1,583 s on 32 vCPUs (Intel Xeon).", "PBEsol+SOC transmission in our DFT code (77 atoms): 514 s on one H100."]}